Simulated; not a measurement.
{"fragment": "SiBr3CH3", "formula": "SiCH3Br3", "face": "TiSi(210)", "about": "Part of a network of reactions for the thermal atomic layer deposition of TiSi on itself. The slab was cut from the crystal at rev-vdW-DF2's lattice (a = 6.520, b = 3.632, c = 4.994 Å), and is 8.2 Å thick, with its lowest 56% of atoms held and Si outermost. In rev-vdW-DF2 it had the lowest surface energy of 38 endings of 9 low-index faces that aren't polar, each in its smallest cell, at chemical potentials midway between those of the film's equilibria with its two neighbouring solids. In rev-vdW-DF2's tests of this slab with Cl, CO and an adatom, a finer k-mesh than the energies' moved an energy of adsorption by up to 0.005 eV (0.3%), a wider cell (where the site was the same) by 0.006 eV (0.4%), and more held layers by 0.03 eV (1.6%), where the percentages are of those energies' mean size.", "method": "Plane-wave PAW DFT. rev-vdW-DF2 made the structures and vibrations, from starts that learned potentials proposed, and r²SCAN+rVV10, optB88-vdW and RPBE are single points on those structures. optB88-vdW is close kin to rev-vdW-DF2, so their agreement shows little, and RPBE has no dispersion, so it binds large fragments too weakly. A star marks what is adsorbed. Each fragment is alone in its cell on a clean face, where a film that grows is crowded and rough. Energies are electronic, with no zero-point energy unless they say so. The slab is Ti32Si32, with its lowest 36 atoms held, in a cell of 0.97 nm² by 27.5 Å, with a dipole correction. Its k-mesh is 2×2 shifted for structures and 3×3 shifted for energies, which are extrapolated from a Gaussian smearing of 0.2 eV. Each energy had a search for lower electronic states. rev-vdW-DF2's also tested for a magnet, and the other methods have spin only where it found one. Free molecules and solids were relaxed in rev-vdW-DF2 too, in cells and meshes of their own, and each method has one cutoff for them and the slab. Atoms count as bonded within 1.22 times the sum of their covalent radii plus 0.1 Å, and hollows of different stacking aren't told apart. Wavenumbers are with the slab held still, so by the reduced mass the stretch of a bond to one of its atoms is too low, by up to about half where that atom is much the lighter.", "search": "The learned potential PET-MAD relaxed 112 starts, which were made by bringing the free molecule down onto the face, so a form that lies behind a barrier isn't among them. It then tried 96 changes to the lowest. Another learned potential relaxed 144 more starts. DFT relaxed 5 of the proposed structures.", "known_errors": ["Against 9 binding energies of H, O and small molecules on Ru, Rh and Ir, derived from measurements, the mean absolute error was 0.33 eV (29% of the mean size) in rev-vdW-DF2, 0.49 (43%) in r²SCAN+rVV10, 0.33 (29%) in optB88-vdW and 0.29 (25%) in RPBE. In rev-vdW-DF2, all of them were too strong. RPBE's error is mostly that of NH₃ and two alkanes, which it binds too weakly or not at all. In rev-vdW-DF2, 7 differences between them of over 0.2 eV (0.61 on average) were 25% off, and 100% had the right sign. So rev-vdW-DF2 missed our pass mark (0.2 eV and 25%, with differences under 50% off and 85% right in sign). Trends between faces are barely tested. No measured case had a halogen, a precursor or a large ligand, or was on Mo or a compound.", "A random 75 early fragments were searched again, about three times as hard and from another seed. In rev-vdW-DF2 that found a state over 0.1 eV lower (3% of a mean formation energy) in 6 of them, by at most 0.8 eV. The larger ones among them had had about 50 to 65 starts on PET-MAD, where later ones have 112."], "adsorption_energy_eV": {"reaction": "SiBr3CH3(g) → SiBr3CH3*", "rev-vdW-DF2": -0.77, "r²SCAN+rVV10": -0.77, "optB88-vdW": -0.87, "RPBE": 0.27, "range": "1.14 eV, 170% of their mean size (0.10 eV without RPBE)", "signs": "differ, but only by RPBE's"}, "formation_energy_eV": {"reaction": "CH4(g) + SiH4(g) + 3 HBr(g) → SiBr3CH3* + 4 H2(g)", "rev-vdW-DF2": -3.02, "r²SCAN+rVV10": -3.13, "optB88-vdW": -3.19, "RPBE": -1.6, "range": "1.59 eV, 58% of their mean size (0.17 eV without RPBE)", "signs": "agree"}, "desorption": {"about": "Whole, by detailed balance with an ideal gas, assuming that every collision sticks with no barrier, on 15 sites a nm². It may react sooner. The adsorbate's atoms vibrate harmonically on a rigid slab, with imaginary modes and those under 50 cm⁻¹ raised to that, which understates the entropy of what is loosely bound.", "°C": [200, 300, 400], "rev-vdW-DF2_zero_point_change_on_adsorbing_eV": 0.0, "free_energy_of_adsorption_at_10_Pa_eV": {"rev-vdW-DF2": [0.51, 0.76, 1.01], "r²SCAN+rVV10": [0.51, 0.76, 1.01], "optB88-vdW": [0.41, 0.67, 0.92]}, "log10_rate_constant_per_s": {"rev-vdW-DF2": [9.1, 10.3, 11.2], "r²SCAN+rVV10": [9.1, 10.3, 11.2], "optB88-vdW": [8.1, 9.5, 10.5], "range": [1.0, 0.8, 0.7]}, "unbound_at_this_structure_or_too_weakly_bound_for_a_rate_in": ["RPBE"]}, "in_rev-vdW-DF2": {"bonded": "Br to 1 Ti (×2)", "bonds_to_the_slab_Å": {"Br6–Ti(s)": [3.05], "Br8–Ti(s)": [2.92]}, "own_bonds_Å": {"C1–H2": 1.1, "C1–H3": 1.1, "C1–H4": 1.1, "C1–Si5": 1.85, "Si5–Br6": 2.27, "Si5–Br7": 2.22, "Si5–Br8": 2.28}, "bader_charge_e": -0.09, "bader_charges_e": {"C1": -0.77, "H2": 0.04, "H3": 0.05, "H4": 0.05, "Si5": 2.49, "Br6": -0.66, "Br7": -0.64, "Br8": -0.66}, "work_function_eV": {"clean": 4.59, "with_it": 4.02}, "d_band_centre_of_the_bonded_atoms_when_clean_eV": 0.99, "largest_move_of_a_slab_atom_Å": 0.11, "wavenumbers_cm-1": "16 23 39 44 47 59 102 110 127 139 166 178 279 389 427 721 775 777 1234 1365 1378 2918 3000 3031", "poses_and_their_eV_above_it_on_the_structures_mesh": [["Br to 1 Ti (×2)", 0.0], ["Br to 1 Ti", 0.0], ["Br to 1 Ti", 0.03]], "structure_Å": "C1 0.00 0.00 3.10; H2 0.25 0.03 2.03; H3 -0.15 1.03 3.46; H4 0.83 -0.47 3.65; Si5 -1.54 -0.98 3.39; Br6 -1.31 -3.12 2.68; Br7 -2.00 -1.14 5.56; Br8 -3.38 -0.01 2.46; Ti(s) -0.96 -3.49 -0.33; Ti(s) -3.22 0.90 -0.31"}, "run_times": ["a search for a fragment's poses with the learned potential PET-MAD (72 atoms): 365 s on 16 vCPUs (Intel Xeon).", "relaxations with a learned potential, and not DFT (72 atoms): 17 s on one shared H100.", "rev-vdW-DF2 relaxation of a slab, 6 runs (64 to 72 atoms): 52 to 217 s each on 16 vCPUs (AMD EPYC, Intel Xeon).", "rev-vdW-DF2 single point on a slab, with a search for lower electronic states, 4 runs (64 to 72 atoms): 33 to 459 s each on 16 vCPUs (AMD EPYC, Intel Xeon).", "r²SCAN+rVV10 single point on a slab, with a search for lower electronic states, 2 runs (64 to 72 atoms): 89 to 186 s each on 16 vCPUs (AMD EPYC, Intel Xeon).", "optB88-vdW single point on a slab, with a search for lower electronic states, 2 runs (64 to 72 atoms): 43 to 81 s each on 16 vCPUs (Intel Xeon).", "RPBE single point on a slab, with a search for lower electronic states, 2 runs (64 to 72 atoms): 33 to 60 s each on 16 vCPUs (AMD EPYC, Intel Xeon).", "rev-vdW-DF2 force constants of an adsorbate by finite differences in the DFT code, 2 runs (72 atoms): 539 to 1,466 s each on 16 vCPUs (Intel Xeon)."]}